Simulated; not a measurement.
{"subject": "A step of wet etching: the Ge–Ge bond of GeF₃–GeH₃, attacked in water by F⁻, with 3 further water molecules", "context": "The cluster is a free molecule that stands for one site of germanium, with no lattice to hold it. The etchant is met in ammonium fluoride and buffered HF. Clusters and etchants are crossed systematically, so this needn't be a workable etch, and one step's rate isn't a film's etch rate.", "cluster_smiles": "[F][Ge:1]([F])([F])[GeH3:2]", "etchant_smiles": "[F-:3]", "numbered_atoms": "1 is the centre, 2 leaves it, and 3 or an atom like it attacks. Protons on N, O, S and halogens are free to move, so the names are of the starting forms.", "total_charge": -1, "method": {"search": "A learned potential (OrbMol-v2), with a correction for the solvent that we fitted to DFT, searched at random for the complexes, intermediates and saddles, with protons passing directly or by way of the other molecules. It kept only paths on which the named etchant breaks the named bond, though a water may bind the centre too, and which leave the cluster's other bonds whole. So an attack by another of the molecules, on another bond or on a capping group may be faster. Most of that search ran on a quicker network that we taught to copy the potential, which then refined the lowest. All structures are closed shells, so no path by way of radicals, or of the solid's own electrons and holes, was searched.", "structures_and_vibrations": "B3LYP-D4 in PySCF, in a C-PCM continuum of water with SMD's radii (but at least 2 Å for metals), then converged the lowest candidates, followed each saddle downhill to both its ends by relaxations in short steps, and gave the vibrations, by differences of its forces. Its basis is def2-SVP on H to F, and def2-TZVP on heavier atoms without the main groups' f functions, with diffuse functions on N, chalcogens and halogens. Every structure, vibration and energy here is from DFT or beyond. ", "energies": "Final energies are single points by PySCF, in the def2-TZVPD basis with density fitting, in SMD's continuum of water at 25 °C, with SMD18's radii for Br and I and at least 2 Å for each metal. Elements past Kr have def2's scalar-relativistic core potentials, and there is no other relativity, no spin–orbit coupling and no counterpoise correction. The second continuum is C-PCM, with 1.2 times the van der Waals radii (1.32 Å for H, and at least 2.4 Å for metals) and no surface tensions. The values in a vacuum are on the same structures. There most ions with two or more negative charges don't bind their last electrons, which only the basis holds in. CCSD(T) is a composite estimate of its basis limit in a vacuum, with ωB97M-V's solvation energy added: Hartree–Fock in quadruple zeta, MP2's correlation extrapolated from triple and quadruple zeta (both by PySCF), and Psi4's DLPNO-CCSD(T) less its local MP2 in triple zeta, with its normal cut-offs, but for a tight one on pairs and looser ones on triples. The bases are jun-cc-pV(n+d)Z for H, B to F and Al to Cl, cc-pwCVnZ for the d block, and aug-cc-pwCVnZ less its highest diffuse shell for the heavier p block, with core potentials from Cu on. The d block's outer cores and the heavier p block's d shells are correlated, and other cores are frozen. On 14 small reactions of ours, the local approximation was 0.014 eV (0.6% of their mean size) from canonical CCSD(T) on average, and at most 0.04 eV (3%), and bound every complex a little too weakly.", "charges_and_bond_orders": "Charges, Wiberg's bond orders (both in intrinsic atomic orbitals) and frontier levels are ωB97M-V's in SMD. Atoms are numbered by their lines in that point's own structure, and angles are in degrees.", "free_energies": "A free energy adds to each method's energy the zero-point and thermal terms of a rigid rotor and harmonic oscillator, with Grimme's free-rotor entropy for soft modes, at 1 mol/L. Each state is the lowest arrangement that was found for it, with no symmetry number or entropy of conformers, so values are for one bond. Changes of conformer and of hydrogen bonds, the moves of protons away from an intermediate's centre or within the reactants' and products' complexes, and a metal's uptake of water are all taken to be fast.", "barriers_and_rates": "The barrier is the largest rise in free energy along the path, from the separate reactants, their complex, or any intermediate that is reached before that rise's top. B3LYP-D4, with estimated thermal terms, judges which minima off the path are so reached. But where such a minimum seemed deep enough to raise the barrier, and its way in lay within about 30 kJ/mol of that top, ωB97M-V at 25 °C settles it for all methods. Every method's barrier is along the path that is lowest by ωB97M-V, which needn't be its own lowest. Rates are Eyring's, with no tunnelling or recrossing. The continuum is that of pure water at 25 °C at every temperature, which is a rough stand-in for a hot or concentrated bath, and its own entropy is counted in the energy. Bringing molecules together costs a gas's entropy here, so a barrier from the separate reactants probably grows too fast with temperature, by roughly 15 kJ/mol in 100 K, and these rates give no reliable activation energy."}, "known_errors": "These calculations missed their check against measurements, in every method. On 31 measured rates of molecules in water, ωB97M-V's barriers are 13 kJ/mol (17%) off on average, which is over a hundredfold in rate. It orders 49 of 53 clearly different pairs of molecules' rates rightly, but its differences are about as far off as the measured ones are large. Against 19 etch rates of Si, Ge and their compounds, each taken as one site's barrier, it's 27 kJ/mol (30%) off, and orders only 16 of 21 clear pairs rightly, so it doesn't predict selectivities. Its 22 activation energies are 30 kJ/mol (51%) too low on average. No molecule tested an oxidation, fluoride's attack on Si, or any bond of Si or Ge but Si–O, and nothing tested HfO₂, ZrO₂, a low-k film or any III–V compound but AlN. For bonds of Ge, ωB97M-V rightly makes SiGe slower than Si in TMAH, but with a barrier 40 kJ/mol (46%) too high. That of Ge in H₂O₂ is 57 (83%) too high, which wrongly makes it slower than Si there, though it really etches far faster. In our own tests, three new searches in place of the one, with an earlier and less thorough way of following them up, moved 102 barriers by 4 kJ/mol (6%) on average, 13 of them by over 10, and by at most 26. Converging and vibrating the structures again in a triple-zeta basis on every atom moved 21 smaller cases' barriers by 1.2 kJ/mol (1.4%) on average, and by at most 4. The forces leave out the grid's response. Adding it, on a finer grid, moved 34 structures' free energies by 0.3 kJ/mol on average (0.4% of a typical barrier), and by at most 3.", "separate_reactants": {"about": "The zero of every level is the cluster alone at 1 mol/L, and the etchant together with its waters at 1 mol/L, each in the continuum.", "cluster": {"centre": "Ge2", "centre's_charge": 1.5, "centre's_neighbours": [{"atoms": "Ge2–Ge5", "group": "GeH₃, which leaves", "length_ang": 2.462, "bond_order": 0.89, "charge": 0.37}, {"atoms": "Ge2–F1", "group": "F", "length_ang": 1.772, "bond_order": 0.64, "charge": -0.58, "hydrogen_bonds_accepted": 0, "angle_from_the_leaving_atom": 118}, {"atoms": "Ge2–F3", "group": "F", "length_ang": 1.772, "bond_order": 0.64, "charge": -0.58, "hydrogen_bonds_accepted": 0, "angle_from_the_leaving_atom": 118}, {"atoms": "Ge2–F4", "group": "F", "length_ang": 1.772, "bond_order": 0.64, "charge": -0.58, "hydrogen_bonds_accepted": 0, "angle_from_the_leaving_atom": 118}], "highest_filled_eV": -11.24, "lowest_empty_eV": 0.566}, "etchant_with_its_waters": {"molecules": "F⁻ + 3 H₂O", "highest_filled_eV": -11.043, "imaginary_modes_counted_as_real_per_cm": ["44i"]}}, "mechanism": "associative: the centre takes a new group, and the bond breaks afterwards", "lowest_path_found": [{"point": "the reactants' complex", "molecules": "Ge₂H₃F₃ + F⁻ + 3 H₂O", "free_energy_at_25_C_kJ_per_mol": {"ωB97M-V": 36.4, "PBE0-D3(BJ)": 37.8, "r²SCAN-D4": 33.1, "LC-ωPBE-D3(BJ)": 41.0, "ωB97M-V in C-PCM": 43.1}, "energy_without_thermal_terms_by_ωB97M-V_kJ_per_mol": -25.0, "centre": "Ge2", "centre's_charge": 1.48, "centre's_neighbours": [{"atoms": "Ge2–Ge5", "group": "GeH₃, which leaves", "length_ang": 2.466, "bond_order": 0.88, "charge": 0.38}, {"atoms": "Ge2–F1", "group": "F", "length_ang": 1.781, "bond_order": 0.62, "charge": -0.56, "hydrogen_bonds_accepted": 1, "angle_from_the_leaving_atom": 119}, {"atoms": "Ge2–F3", "group": "F", "length_ang": 1.778, "bond_order": 0.63, "charge": -0.56, "hydrogen_bonds_accepted": 1, "angle_from_the_leaving_atom": 118}, {"atoms": "Ge2–F4", "group": "F", "length_ang": 1.77, "bond_order": 0.65, "charge": -0.57, "hydrogen_bonds_accepted": 0, "angle_from_the_leaving_atom": 118}]}, {"point": "held point 1", "what": "No lower saddle was found for this part, in which Ge2–F6 forms. In its place this is the structure relaxed with Ge2–F6 held apart, from which DFT falls to the bonded side when it's let go.", "force_left_on_that_bond_eV_per_ang": 0.07, "free_energy_at_25_C_kJ_per_mol": {"ωB97M-V": 32.9, "PBE0-D3(BJ)": 35.6, "r²SCAN-D4": 30.5, "LC-ωPBE-D3(BJ)": 37.6, "ωB97M-V in C-PCM": 34.4}, "energy_without_thermal_terms_by_ωB97M-V_kJ_per_mol": -27.6, "note": "By ωB97M-V, with the thermal terms, it lies under a neighbouring minimum, and so is no barrier from that side.", "centre": "Ge2", "centre's_charge": 1.48, "centre's_neighbours": [{"atoms": "Ge2–Ge5", "group": "GeH₃, which leaves", "length_ang": 2.464, "bond_order": 0.88, "charge": 0.38}, {"atoms": "Ge2–F1", "group": "F", "length_ang": 1.775, "bond_order": 0.63, "charge": -0.56, "hydrogen_bonds_accepted": 1, "angle_from_the_leaving_atom": 120}, {"atoms": "Ge2–F3", "group": "F", "length_ang": 1.775, "bond_order": 0.64, "charge": -0.58, "hydrogen_bonds_accepted": 0, "angle_from_the_leaving_atom": 116}, {"atoms": "Ge2–F4", "group": "F", "length_ang": 1.778, "bond_order": 0.63, "charge": -0.56, "hydrogen_bonds_accepted": 1, "angle_from_the_leaving_atom": 119}, {"atoms": "Ge2–F6", "group": "F", "length_ang": 3.368, "bond_order": 0, "charge": -0.68, "hydrogen_bonds_accepted": 3, "angle_from_the_leaving_atom": 63}]}, {"point": "intermediate 1", "what": "an adduct", "molecules": "Ge₂H₃F₄⁻ + 3 H₂O", "free_energy_at_25_C_kJ_per_mol": {"ωB97M-V": -9.5, "PBE0-D3(BJ)": -2.4, "r²SCAN-D4": -15.3, "LC-ωPBE-D3(BJ)": -3.5, "ωB97M-V in C-PCM": -25.2}, "energy_without_thermal_terms_by_ωB97M-V_kJ_per_mol": -81.0, "centre": "Ge2", "centre's_charge": 1.48, "centre's_neighbours": [{"atoms": "Ge2–Ge5", "group": "GeH₃, which leaves", "length_ang": 2.442, "bond_order": 0.9, "charge": 0.27}, {"atoms": "Ge2–F1", "group": "F", "length_ang": 1.896, "bond_order": 0.46, "charge": -0.64, "hydrogen_bonds_accepted": 1, "angle_from_the_leaving_atom": 94}, {"atoms": "Ge2–F3", "group": "F", "length_ang": 1.791, "bond_order": 0.6, "charge": -0.59, "hydrogen_bonds_accepted": 0, "angle_from_the_leaving_atom": 131}, {"atoms": "Ge2–F4", "group": "F", "length_ang": 1.789, "bond_order": 0.6, "charge": -0.59, "hydrogen_bonds_accepted": 0, "angle_from_the_leaving_atom": 122}, {"atoms": "Ge2–F6", "group": "F", "length_ang": 1.91, "bond_order": 0.44, "charge": -0.63, "hydrogen_bonds_accepted": 1, "angle_from_the_leaving_atom": 94}]}, {"point": "saddle 1", "what": "Between the two ends of its descents, Ge2–O8 forms.", "unstable_mode_per_cm": "56i", "that_mode_mostly_changes": ["Ge2–O8"], "free_energy_at_25_C_kJ_per_mol": {"ωB97M-V": 6.4, "PBE0-D3(BJ)": 14.2, "r²SCAN-D4": -0.4, "LC-ωPBE-D3(BJ)": 15.1, "ωB97M-V in C-PCM": -18.7}, "energy_without_thermal_terms_by_ωB97M-V_kJ_per_mol": -65.4, "centre": "Ge2", "centre's_charge": 1.48, "centre's_neighbours": [{"atoms": "Ge2–Ge5", "group": "GeH₃, which leaves", "length_ang": 2.438, "bond_order": 0.9, "charge": 0.26}, {"atoms": "Ge2–F1", "group": "F", "length_ang": 1.804, "bond_order": 0.57, "charge": -0.6, "hydrogen_bonds_accepted": 0, "angle_from_the_leaving_atom": 153}, {"atoms": "Ge2–F3", "group": "F", "length_ang": 1.814, "bond_order": 0.55, "charge": -0.62, "hydrogen_bonds_accepted": 0, "angle_from_the_leaving_atom": 110}, {"atoms": "Ge2–F4", "group": "F", "length_ang": 1.928, "bond_order": 0.42, "charge": -0.63, "hydrogen_bonds_accepted": 1, "angle_from_the_leaving_atom": 92}, {"atoms": "Ge2–F6", "group": "F", "length_ang": 1.872, "bond_order": 0.48, "charge": -0.66, "hydrogen_bonds_accepted": 0, "angle_from_the_leaving_atom": 95}, {"atoms": "Ge2–O8", "group": "OH₂", "length_ang": 2.614, "bond_order": 0.13, "charge": -0.78, "hydrogen_bonds_accepted": 0, "angle_from_the_leaving_atom": 79}]}, {"point": "intermediate 2", "what": "an adduct", "molecules": "Ge₂H₅OF₄⁻ + 2 H₂O", "free_energy_at_25_C_kJ_per_mol": {"ωB97M-V": 2.1, "PBE0-D3(BJ)": 9.0, "r²SCAN-D4": -8.3, "LC-ωPBE-D3(BJ)": 9.3, "ωB97M-V in C-PCM": -19.7}, "energy_without_thermal_terms_by_ωB97M-V_kJ_per_mol": -74.3, "centre": "Ge2", "centre's_charge": 1.49, "centre's_neighbours": [{"atoms": "Ge2–Ge5", "group": "GeH₃, which leaves", "length_ang": 2.453, "bond_order": 0.88, "charge": 0.2}, {"atoms": "Ge2–F1", "group": "F", "length_ang": 1.875, "bond_order": 0.47, "charge": -0.66, "hydrogen_bonds_accepted": 0, "angle_from_the_leaving_atom": 93}, {"atoms": "Ge2–F3", "group": "F", "length_ang": 1.915, "bond_order": 0.43, "charge": -0.63, "hydrogen_bonds_accepted": 1, "angle_from_the_leaving_atom": 95}, {"atoms": "Ge2–F4", "group": "F", "length_ang": 1.826, "bond_order": 0.54, "charge": -0.62, "hydrogen_bonds_accepted": 0, "angle_from_the_leaving_atom": 171}, {"atoms": "Ge2–F6", "group": "F", "length_ang": 1.847, "bond_order": 0.51, "charge": -0.64, "hydrogen_bonds_accepted": 0, "angle_from_the_leaving_atom": 99}, {"atoms": "Ge2–O7", "group": "OH₂", "length_ang": 2.183, "bond_order": 0.3, "charge": -0.72, "hydrogen_bonds_accepted": 0, "angle_from_the_leaving_atom": 91}]}, {"point": "saddle 2", "what": "Between the two ends of its descents, Ge2–Ge5 breaks and H16 moves from O8 to O9.", "unstable_mode_per_cm": "64i", "that_mode_mostly_changes": ["Ge2–Ge5"], "free_energy_at_25_C_kJ_per_mol": {"ωB97M-V": 135.7, "PBE0-D3(BJ)": 135.8, "r²SCAN-D4": 112.7, "LC-ωPBE-D3(BJ)": 150.6, "ωB97M-V in C-PCM": 116.0}, "energy_without_thermal_terms_by_ωB97M-V_kJ_per_mol": 69.4, "centre": "Ge2", "centre's_charge": 1.89, "centre's_neighbours": [{"atoms": "Ge2–Ge5", "group": "GeH₃, which leaves", "length_ang": 3.685, "bond_order": 0.07, "charge": -0.4}, {"atoms": "Ge2–F1", "group": "F", "length_ang": 1.772, "bond_order": 0.6, "charge": -0.59, "hydrogen_bonds_accepted": 0, "angle_from_the_leaving_atom": 167}, {"atoms": "Ge2–F3", "group": "F", "length_ang": 1.813, "bond_order": 0.55, "charge": -0.61, "hydrogen_bonds_accepted": 0, "angle_from_the_leaving_atom": 73}, {"atoms": "Ge2–F4", "group": "F", "length_ang": 1.785, "bond_order": 0.59, "charge": -0.58, "hydrogen_bonds_accepted": 0, "angle_from_the_leaving_atom": 72}, {"atoms": "Ge2–F6", "group": "F", "length_ang": 1.805, "bond_order": 0.55, "charge": -0.61, "hydrogen_bonds_accepted": 0, "angle_from_the_leaving_atom": 97}, {"atoms": "Ge2–O8", "group": "OH", "length_ang": 1.819, "bond_order": 0.67, "charge": -0.8, "hydrogen_bonds_accepted": 1, "angle_from_the_leaving_atom": 78}], "other_changing_bonds": [{"atoms": "O8–H16", "length_ang": 1.487, "bond_order": 0.2}, {"atoms": "O9–H16", "length_ang": 1.039, "bond_order": 0.62}]}, {"point": "intermediate 3", "what": "an intermediate with the bond broken and a new group on the centre", "molecules": "GeHOF₄⁻ + GeH₃⁻ + H₃O⁺ + H₂O", "free_energy_at_25_C_kJ_per_mol": {"ωB97M-V": 127.8, "PBE0-D3(BJ)": 125.1, "r²SCAN-D4": 104.4, "LC-ωPBE-D3(BJ)": 142.0, "ωB97M-V in C-PCM": 110.2}, "energy_without_thermal_terms_by_ωB97M-V_kJ_per_mol": 62.7, "centre": "Ge2", "centre's_charge": 1.91, "centre's_neighbours": [{"atoms": "Ge2–Ge5", "group": "GeH₃, which leaves", "length_ang": 4.471, "bond_order": 0, "charge": -0.38}, {"atoms": "Ge2–F1", "group": "F", "length_ang": 1.774, "bond_order": 0.61, "charge": -0.58, "hydrogen_bonds_accepted": 0, "angle_from_the_leaving_atom": 114}, {"atoms": "Ge2–F3", "group": "F", "length_ang": 1.775, "bond_order": 0.6, "charge": -0.59, "hydrogen_bonds_accepted": 0, "angle_from_the_leaving_atom": 115}, {"atoms": "Ge2–F4", "group": "F", "length_ang": 1.811, "bond_order": 0.55, "charge": -0.62, "hydrogen_bonds_accepted": 0, "angle_from_the_leaving_atom": 56}, {"atoms": "Ge2–F6", "group": "F", "length_ang": 1.841, "bond_order": 0.5, "charge": -0.6, "hydrogen_bonds_accepted": 1, "angle_from_the_leaving_atom": 129}, {"atoms": "Ge2–O7", "group": "OH", "length_ang": 1.784, "bond_order": 0.73, "charge": -0.81, "hydrogen_bonds_accepted": 1, "angle_from_the_leaving_atom": 39}], "imaginary_modes_counted_as_real_per_cm": ["32i"]}, {"point": "saddle 3", "what": "Between the two ends of its descents, H14 moves from O7 to Ge5 and H16 moves from O8 to O7.", "unstable_mode_per_cm": "680i", "that_mode_mostly_changes": ["O8–H16", "O7–H16"], "free_energy_at_25_C_kJ_per_mol": {"ωB97M-V": 121.3, "PBE0-D3(BJ)": 115.7, "r²SCAN-D4": 93.1, "LC-ωPBE-D3(BJ)": 132.1, "ωB97M-V in C-PCM": 97.7}, "energy_without_thermal_terms_by_ωB97M-V_kJ_per_mol": 67.2, "note": "By ωB97M-V, with the thermal terms, it lies under a neighbouring minimum, and so is no barrier from that side.", "centre": "Ge2", "centre's_charge": 1.93, "centre's_neighbours": [{"atoms": "Ge2–Ge5", "group": "GeH₃, which leaves", "length_ang": 4.433, "bond_order": 0, "charge": -0.32}, {"atoms": "Ge2–F1", "group": "F", "length_ang": 1.771, "bond_order": 0.61, "charge": -0.58, "hydrogen_bonds_accepted": 0, "angle_from_the_leaving_atom": 118}, {"atoms": "Ge2–F3", "group": "F", "length_ang": 1.771, "bond_order": 0.61, "charge": -0.58, "hydrogen_bonds_accepted": 0, "angle_from_the_leaving_atom": 112}, {"atoms": "Ge2–F4", "group": "F", "length_ang": 1.804, "bond_order": 0.56, "charge": -0.61, "hydrogen_bonds_accepted": 0, "angle_from_the_leaving_atom": 57}, {"atoms": "Ge2–F6", "group": "F", "length_ang": 1.831, "bond_order": 0.52, "charge": -0.59, "hydrogen_bonds_accepted": 1, "angle_from_the_leaving_atom": 127}, {"atoms": "Ge2–O7", "group": "OH₂", "length_ang": 1.802, "bond_order": 0.68, "charge": -0.76, "hydrogen_bonds_accepted": 0, "angle_from_the_leaving_atom": 36}], "other_changing_bonds": [{"atoms": "Ge5–H14", "length_ang": 2.097, "bond_order": 0.29}, {"atoms": "O7–H14", "length_ang": 1.072, "bond_order": 0.58}, {"atoms": "O7–H16", "length_ang": 1.192, "bond_order": 0.43}, {"atoms": "O8–H16", "length_ang": 1.227, "bond_order": 0.4}], "other_imaginary_modes_counted_as_real_per_cm": ["60i"]}, {"point": "the products' complex", "molecules": "GeHOF₄⁻ + GeH₄ + 2 H₂O", "free_energy_at_25_C_kJ_per_mol": {"ωB97M-V": -11.8, "PBE0-D3(BJ)": 1.7, "r²SCAN-D4": -20.0, "LC-ωPBE-D3(BJ)": -8.1, "ωB97M-V in C-PCM": -34.6}, "energy_without_thermal_terms_by_ωB97M-V_kJ_per_mol": -75.1, "centre": "Ge2", "centre's_charge": 1.9, "centre's_neighbours": [{"atoms": "Ge2–Ge5", "group": "GeH₄, which leaves", "length_ang": 4.262, "bond_order": 0, "charge": 0.38}, {"atoms": "Ge2–F1", "group": "F", "length_ang": 1.848, "bond_order": 0.49, "charge": -0.6, "hydrogen_bonds_accepted": 1}, {"atoms": "Ge2–F3", "group": "F", "length_ang": 1.817, "bond_order": 0.54, "charge": -0.63, "hydrogen_bonds_accepted": 0}, {"atoms": "Ge2–F4", "group": "F", "length_ang": 1.778, "bond_order": 0.6, "charge": -0.59, "hydrogen_bonds_accepted": 0}, {"atoms": "Ge2–F6", "group": "F", "length_ang": 1.778, "bond_order": 0.59, "charge": -0.59, "hydrogen_bonds_accepted": 0}, {"atoms": "Ge2–O8", "group": "OH", "length_ang": 1.765, "bond_order": 0.8, "charge": -0.89, "hydrogen_bonds_accepted": 0}]}], "barrier": {"at_25_C_kJ_per_mol": {"ωB97M-V": 145.2, "PBE0-D3(BJ)": 138.3, "r²SCAN-D4": 128.0, "LC-ωPBE-D3(BJ)": 154.1, "ωB97M-V in C-PCM": 141.2}, "range_over_the_methods_kJ_per_mol": 26.1, "that_range_as_percent_of_ωB97M-V's_barrier": 18, "by_ωB97M-V_it_runs": "from intermediate 1 to saddle 2", "its_parts_by_ωB97M-V_kJ_per_mol": {"energy_in_a_vacuum": 197.6, "the_continuum": -47.2, "zero_point_energy": -8.4, "thermal_enthalpy": -5.1, "minus_T_times_entropy": 8.2}, "the_same_rise_by_the_structures'_B3LYP-D4_kJ_per_mol": 167.7}, "rates": [{"celsius": 25, "barrier_by_ωB97M-V_kJ_per_mol": 145.2, "log10_of_the_rate_per_second_with_1_mol_per_L_of_etchant": {"ωB97M-V": -12.6, "PBE0-D3(BJ)": -11.4, "r²SCAN-D4": -9.6, "LC-ωPBE-D3(BJ)": -14.2, "ωB97M-V in C-PCM": -11.9}, "log10_of_the_dilute_rate_constant_from_the_separate_reactants_by_ωB97M-V_L_per_mol_s": -11.0}, {"celsius": 80, "barrier_by_ωB97M-V_kJ_per_mol": 148.0, "log10_of_the_rate_per_second_with_1_mol_per_L_of_etchant": {"ωB97M-V": -9.0, "PBE0-D3(BJ)": -9.0, "r²SCAN-D4": -6.3, "LC-ωPBE-D3(BJ)": -11.2, "ωB97M-V in C-PCM": -8.2}}], "another_path": {"mechanism": "associative: the centre takes a new group, and the bond breaks afterwards", "points": ["the reactants' complex", "held point 1", "intermediate 1", "saddle 1", "intermediate 2", {"point": "saddle 4", "what": "Between the two ends of its descents, Ge2–Ge5 breaks, H13 moves from O7 to O9 and H18 moves from O9 to Ge5.", "unstable_mode_per_cm": "90i", "that_mode_mostly_changes": ["Ge2–Ge5"], "free_energy_at_25_C_kJ_per_mol": {"ωB97M-V": 137.3, "PBE0-D3(BJ)": 137.0, "r²SCAN-D4": 112.1, "LC-ωPBE-D3(BJ)": 153.9, "ωB97M-V in C-PCM": 116.1}, "energy_without_thermal_terms_by_ωB97M-V_kJ_per_mol": 63.0, "centre": "Ge2", "centre's_charge": 1.86, "centre's_neighbours": [{"atoms": "Ge2–Ge5", "group": "GeH₃, which leaves", "length_ang": 3.503, "bond_order": 0.11, "charge": -0.33}, {"atoms": "Ge2–F1", "group": "F", "length_ang": 1.789, "bond_order": 0.59, "charge": -0.58, "hydrogen_bonds_accepted": 0, "angle_from_the_leaving_atom": 67}, {"atoms": "Ge2–F3", "group": "F", "length_ang": 1.775, "bond_order": 0.59, "charge": -0.59, "hydrogen_bonds_accepted": 0, "angle_from_the_leaving_atom": 166}, {"atoms": "Ge2–F4", "group": "F", "length_ang": 1.813, "bond_order": 0.55, "charge": -0.61, "hydrogen_bonds_accepted": 0, "angle_from_the_leaving_atom": 82}, {"atoms": "Ge2–F6", "group": "F", "length_ang": 1.824, "bond_order": 0.52, "charge": -0.59, "hydrogen_bonds_accepted": 1, "angle_from_the_leaving_atom": 88}, {"atoms": "Ge2–O7", "group": "OH", "length_ang": 1.828, "bond_order": 0.67, "charge": -0.82, "hydrogen_bonds_accepted": 1, "angle_from_the_leaving_atom": 90}], "other_changing_bonds": [{"atoms": "O7–H13", "length_ang": 1.558, "bond_order": 0.17}, {"atoms": "O9–H13", "length_ang": 1.024, "bond_order": 0.66}, {"atoms": "O9–H18", "length_ang": 1.04, "bond_order": 0.64}]}, "the products' complex"], "barrier_at_25_C_kJ_per_mol": {"ωB97M-V": 146.7, "PBE0-D3(BJ)": 139.5, "r²SCAN-D4": 127.4, "LC-ωPBE-D3(BJ)": 157.5, "ωB97M-V in C-PCM": 141.3}}, "other_minima": [{"point": "intermediate 4", "what": "an adduct", "molecules": "Ge₂H₄OF₃⁻ + HF + 2 H₂O", "free_energy_at_25_C_kJ_per_mol": {"ωB97M-V": 4.9, "PBE0-D3(BJ)": 2.8, "r²SCAN-D4": -5.1, "LC-ωPBE-D3(BJ)": 5.1, "ωB97M-V in C-PCM": -17.7}, "energy_without_thermal_terms_by_ωB97M-V_kJ_per_mol": -65.7, "centre": "Ge2", "centre's_charge": 1.45, "centre's_neighbours": [{"atoms": "Ge2–Ge5", "group": "GeH₃, which leaves", "length_ang": 2.436, "bond_order": 0.9, "charge": 0.25}, {"atoms": "Ge2–F1", "group": "F", "length_ang": 1.8, "bond_order": 0.59, "charge": -0.6, "hydrogen_bonds_accepted": 0, "angle_from_the_leaving_atom": 123}, {"atoms": "Ge2–F3", "group": "F", "length_ang": 1.921, "bond_order": 0.42, "charge": -0.64, "hydrogen_bonds_accepted": 1, "angle_from_the_leaving_atom": 94}, {"atoms": "Ge2–F4", "group": "F", "length_ang": 1.895, "bond_order": 0.46, "charge": -0.67, "hydrogen_bonds_accepted": 0, "angle_from_the_leaving_atom": 94}, {"atoms": "Ge2–O7", "group": "OH", "length_ang": 1.821, "bond_order": 0.7, "charge": -0.84, "hydrogen_bonds_accepted": 1, "angle_from_the_leaving_atom": 127}]}], "net_reaction": {"about": "That bond's reaction with the neutral reagent, between separate molecules in the continuum with no explicit water, each at 1 mol/L but for water, which is pure. Against eight measured equilibria, ωB97M-V's net reactions are 28 kJ/mol (109%) too favourable for the four in which HF replaces a borate's OH, and 6 (47%) off on average for the rest. Against the NBS tables (Wagman et al., J. Phys. Chem. Ref. Data 11, Suppl. 2, 1982), ωB97M-V in SMD hydrates a lone HF 14 kJ/mol (43%) too weakly, and a water 4 kJ/mol (16%) too strongly, which by itself makes the side with HF too high.", "smiles": "F + [F][Ge]([F])([F])[GeH3] >> [F][Ge]([F])([F])[F] + [GeH4]", "free_energy_at_25_C_kJ_per_mol": {"ωB97M-V": 34.7, "PBE0-D3(BJ)": 41.8, "r²SCAN-D4": 25.8, "LC-ωPBE-D3(BJ)": 32.8, "CCSD(T)": 35.5, "ωB97M-V in C-PCM": 25.0}, "energy_without_thermal_terms_by_ωB97M-V_kJ_per_mol": 44.6}, "other_saddles_or_held_points": {"about": "These are the structures' own B3LYP-D4 energies, with no thermal terms, above the reactants' complex. None is on the paths above.", "list": [{"between": ["the reactants' complex", "an adduct"], "is_a_saddle": false, "energy_kJ_per_mol": 2.2, "changing_bonds_ang": ["Ge–O 3.46"]}, {"between": ["intermediate 4", "an adduct"], "is_a_saddle": true, "energy_kJ_per_mol": 2.7, "changing_bonds_ang": ["Ge–F 2.17", "F–H 1.26", "O–H 1.11"]}, {"between": ["intermediate 4", "intermediate 2"], "is_a_saddle": true, "energy_kJ_per_mol": 8.7, "changing_bonds_ang": ["Ge–F 2.27", "F–H 1.15", "O–H 1.02", "O–H 1.20", "O–H 1.55"]}, {"between": ["an adduct", "an adduct"], "is_a_saddle": true, "energy_kJ_per_mol": 15.9, "changing_bonds_ang": ["Ge–O 2.88", "F–H 1.39", "O–H 1.05"]}, {"between": ["the products' complex", "an adduct"], "is_a_saddle": true, "energy_kJ_per_mol": 129.6, "changing_bonds_ang": ["Ge–Ge 3.41", "O–H 1.05"]}, {"between": ["intermediate 1", "an adduct"], "is_a_saddle": true, "energy_kJ_per_mol": 132.7, "changing_bonds_ang": ["Ge–O 3.15"]}]}, "starts_in_the_search": 7278, "series": ["Ge–GeH₃, with F or GeH₃ on the centre, in which what changes is the number of GeH₃ groups on the centre", "Ge–GeH₃, with H or F on the centre, in which what changes is the number of F groups on the centre", "Ge–GeH₃, with OH or F on the centre, in which what changes is the number of F groups on the centre", "MF₃–M′H₃, in which what changes is the elements M and M′", "GeF₃–GeH₃ with each etchant"], "structures_ang": {"the separate cluster": ["F 1.887 1.562 -0.056", "Ge 0.202 1.030 0.080", "F -0.548 2.131 -1.088", "F -0.244 1.844 1.590", "Ge -0.272 -1.377 -0.111", "H 0.191 -1.728 -1.524", "H 0.566 -1.997 1.006", "H -1.783 -1.465 0.104"], "the reactants' complex": ["F -1.097 0.258 -1.664", "Ge -1.311 1.252 -0.202", "F -2.129 0.062 0.835", "F -2.712 2.202 -0.719", "Ge 0.632 2.462 0.717", "F 1.293 -2.134 0.189", "O -0.820 -2.664 -1.255", "O 0.011 -1.381 2.320", "O 1.963 -0.194 -1.406", "H -0.025 3.511 1.614", "H 1.313 3.029 -0.526", "H 1.417 1.387 1.460", "H -1.100 -1.772 -1.514", "H -0.009 -2.501 -0.701", "H 0.514 -1.665 1.506", "H -0.784 -0.950 1.969", "H 1.718 -0.931 -0.780", "H 1.129 0.031 -1.844"], "held point 1": ["F -1.286 -2.083 -1.017", "Ge -1.766 -0.374 -1.025", "F -3.134 -0.486 -2.150", "F -2.683 -0.325 0.497", "Ge -0.109 1.388 -1.498", "F 0.943 -0.281 0.974", "O 2.565 1.717 1.257", "O 1.631 -2.284 -0.522", "O -0.884 -0.607 2.786", "H -0.091 2.247 -0.238", "H 1.180 0.644 -1.826", "H -0.736 2.092 -2.706", "H 2.132 2.463 0.817", "H 1.930 0.956 1.138", "H 0.781 -2.527 -0.918", "H 1.395 -1.511 0.063", "H -0.167 -0.485 2.104", "H -1.700 -0.545 2.265"], "intermediate 1": ["F 0.267 0.573 -2.586", "Ge -1.049 0.198 -1.274", "F -0.551 -1.518 -1.403", "F -2.312 0.457 -2.515", "Ge -0.314 1.971 0.236", "F -2.414 -0.413 -0.085", "O 2.600 -0.363 -1.311", "O -1.012 -1.551 1.952", "O 1.600 -0.875 1.277", "H -0.608 1.543 1.678", "H -1.146 3.206 -0.148", "H 1.179 2.226 0.004", "H 2.199 -0.543 -0.432", "H 1.860 -0.013 -1.844", "H -1.603 -1.193 1.253", "H -1.130 -2.512 1.913", "H 0.665 -1.115 1.488", "H 1.770 -0.077 1.799"], "saddle 1": ["F 1.440 -2.008 -1.181", "Ge -0.246 -1.781 -0.578", "F -1.073 -2.791 -1.837", "F -0.287 -0.273 -1.779", "Ge -1.911 -0.757 0.879", "F 0.038 -3.280 0.506", "O 0.001 2.334 -1.399", "O 1.296 -0.559 1.144", "O 1.023 2.160 1.122", "H -1.736 0.768 0.854", "H -3.306 -1.136 0.345", "H -1.734 -1.298 2.307", "H 0.627 2.652 -2.066", "H -0.097 1.367 -1.578", "H 1.224 0.430 1.139", "H 1.881 2.608 1.162", "H 2.165 -0.747 0.759", "H 0.694 2.313 0.200"], "intermediate 2": ["F -0.221 3.103 -0.534", "Ge -0.562 1.314 -0.982", "F -0.696 -0.483 -1.631", "F 0.217 1.678 -2.594", "Ge -1.239 0.746 1.305", "F -2.224 1.717 -1.678", "O 1.529 0.907 -0.505", "O 0.035 -2.705 -0.365", "O 1.883 -1.249 1.000", "H -0.077 0.989 2.289", "H -1.687 -0.724 1.421", "H -2.419 1.655 1.711", "H 2.033 0.772 -1.324", "H 1.687 0.093 0.064", "H -0.304 -1.910 -0.842", "H -0.705 -3.003 0.184", "H 1.537 -1.040 1.882", "H 1.212 -1.860 0.598"], "saddle 2": ["F 0.421 -0.927 -3.595", "Ge 0.597 -0.616 -1.859", "F 2.080 0.411 -2.037", "F 1.644 -1.948 -1.299", "Ge 1.727 0.191 1.555", "F -0.832 -1.606 -1.377", "O -1.452 -0.783 1.751", "O -0.377 0.870 -1.471", "O -2.369 0.799 0.077", "H 3.171 -0.436 1.307", "H 1.958 0.480 3.111", "H 2.112 1.665 1.080", "H -1.650 -0.530 2.668", "H -0.467 -0.604 1.636", "H 0.184 1.660 -1.396", "H -1.576 0.857 -0.591", "H -3.126 0.408 -0.395", "H -2.047 0.110 0.832"], "intermediate 3": ["F -1.550 -1.436 2.719", "Ge -1.095 -0.221 1.510", "F -1.989 1.313 1.474", "F 0.062 0.502 2.702", "Ge 3.309 0.121 0.818", "F -2.397 -0.926 0.416", "O 0.158 -0.582 0.292", "O -0.217 -0.136 -2.155", "O -2.725 -0.072 -2.112", "H 3.819 1.635 0.864", "H 4.466 -0.390 -0.158", "H 4.052 -0.317 2.163", "H -2.797 -0.340 -1.167", "H 1.120 -0.335 0.548", "H 0.178 0.724 -2.387", "H -0.027 -0.313 -1.139", "H -1.263 -0.048 -2.229", "H -3.104 0.820 -2.161"], "saddle 3": ["F -1.767 -0.933 2.855", "Ge -1.175 0.077 1.526", "F -1.939 1.650 1.243", "F 0.006 0.843 2.654", "Ge 3.190 0.217 0.766", "F -2.451 -0.685 0.457", "O 0.130 -0.517 0.434", "O -0.148 -0.800 -1.951", "O -2.666 -0.111 -2.193", "H 3.944 0.066 2.158", "H 3.693 1.692 0.446", "H 4.280 -0.538 -0.113", "H -2.787 -0.217 -1.225", "H 1.148 -0.238 0.621", "H 0.461 -0.189 -2.400", "H -0.019 -0.657 -0.740", "H -1.085 -0.493 -2.172", "H -2.815 0.832 -2.367"], "the products' complex": ["F 1.296 -1.296 -1.021", "Ge -0.280 -2.125 -0.525", "F -1.717 -3.091 0.025", "F 0.097 -3.396 -1.708", "Ge -0.807 1.069 2.248", "F 0.434 -2.340 1.090", "O 2.106 1.238 -0.477", "O -1.309 -0.762 -0.971", "O -0.229 1.560 -1.920", "H -1.142 1.941 1.027", "H 0.655 0.602 2.164", "H -0.999 1.897 3.533", "H 1.909 1.439 0.452", "H 0.635 1.594 -1.444", "H 0.005 1.515 -2.859", "H 1.913 0.280 -0.566", "H -0.829 0.027 -1.335", "H -1.738 -0.153 2.287"], "saddle 4": ["F -0.960 -0.593 -2.417", "Ge -0.523 0.895 -1.525", "F -0.204 1.983 -2.890", "F -2.287 1.287 -1.383", "Ge -1.471 -1.742 0.578", "F 1.182 0.254 -1.429", "O -0.157 1.919 -0.055", "O 2.773 -0.422 0.692", "O 0.615 0.377 1.828", "H -1.883 -2.528 1.900", "H -2.930 -1.614 -0.023", "H -1.006 -3.004 -0.260", "H 0.373 1.132 1.180", "H -0.959 2.398 0.214", "H 3.546 0.155 0.795", "H 2.400 -0.208 -0.189", "H 1.536 0.056 1.505", "H -0.046 -0.346 1.478"], "intermediate 4": ["F -0.378 2.378 2.493", "Ge 0.148 1.100 1.340", "F -1.625 1.189 0.605", "F 1.778 0.987 2.299", "Ge 1.249 1.613 -0.772", "F 1.419 -2.931 -1.120", "O -0.304 -0.552 1.958", "O -0.698 -2.230 -0.167", "O -1.980 -0.289 -1.599", "H 0.222 2.135 -1.788", "H 1.890 0.310 -1.273", "H 2.335 2.667 -0.502", "H 0.421 -0.887 2.511", "H -0.542 -1.686 0.647", "H 0.538 -2.622 -0.722", "H -1.162 -1.604 -0.780", "H -1.893 0.333 -0.839", "H -1.418 0.089 -2.292"]}, "run_times": ["search by a learned potential (OrbMol-v2) plus a model of solvation, 2 runs (10 to 18 atoms): 170 to 1,505 s each on 16 vCPUs (AMD EPYC, Intel Xeon).", "convergence of saddles, with the descents to their ends, by B3LYP-D4 in C-PCM water, in PySCF, 11 runs (18 atoms): 211 to 926 s each on 8 vCPUs (AMD EPYC, Intel Xeon).", "relaxation of the lowest candidates by B3LYP-D4 in C-PCM water, in PySCF, 7 runs (18 atoms): 184 to 506 s each on 8 vCPUs (AMD EPYC, Intel Xeon).", "vibrations by B3LYP-D4 in C-PCM water, in PySCF, 11 runs (18 atoms): 290 to 456 s each on 16 vCPUs (AMD EPYC).", "def2-TZVPD single points in PySCF, in four functionals in SMD water, and in ωB97M-V also in C-PCM and a vacuum, 17 runs (2 to 18 atoms): 11 to 615 s each on 4 vCPUs (AMD EPYC, Intel Xeon).", "search by a learned potential (OrbMol-v2) plus a model of solvation, 4 runs (2 to 8 atoms): 11 to 23 s each on 4 vCPUs (AMD EPYC).", "relaxation of the lowest candidates by B3LYP-D4 in C-PCM water, in PySCF, 5 runs (2 to 10 atoms): 12 to 149 s each on 4 vCPUs (AMD EPYC, Intel Xeon).", "vibrations by B3LYP-D4 in C-PCM water, in PySCF, 5 runs (2 to 10 atoms): 7 to 146 s each on 4 vCPUs (AMD EPYC, Intel Xeon)."]}